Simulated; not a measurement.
{"formula": "Ba8Rh3Ag2", "space_group": "C2/m", "property": "magnetic ground state among collinear orders", "method": {"name": "r²SCAN", "program": "dft", "known_error": "On metals with no moment on V to Ni or in an f shell in our tests, it told rightly whether a magnet has a net moment or is an antiferromagnet in 4 of 7, gave moments to 7 of 18 that have no magnetic order, and made weak magnets' moments several times too large. Its competing phases and elements may have used any of our builds. Put on one zero, their energies agreed within 0.13 meV per atom in nine of ten, but about one magnetic run in fifty ended in another state."}, "notes": ["r²SCAN can give a metal moments that are too large, or that the real one lacks, and can choose the wrong order."], "caution": "Some of these results are doubtful; see the notes after them.", "values": {"magnetic_order": "ferromagnetic", "kind_of_order_is_decided_in_this_method": false, "net_moment_μB_per_formula_unit": 0.63, "magnetisation_T": 0.013, "spin_polarisation_at_fermi_level_percent": -20, "list_of_orders": [{"order": "parallel spins", "energy_meV_per_magnetic_atom": 0}, {"order": "no moments", "energy_meV_per_magnetic_atom": 48}]}, "structure": {"cell": {"a": 15.309, "b": 9.145, "c": 7.772, "beta": 90.92}, "sites": [["Ba", "4i", 0.1076, 0, 0.3319], ["Ba", "4i", 0.3884, 0, 0.6396], ["Ba", "8j", 0.1105, 0.2392, 0.8301], ["Rh", "2a", 0, 0, 0], ["Rh", "4h", 0, 0.261, 0.5], ["Ag", "4i", 0.255, 0, 0.9999]], "relaxed_in": "r²SCAN", "starting_structure": "a calculated one from the Alexandria database"}, "ground_state": {"method": "r²SCAN", "program": "dft", "energy_above_hull_meV_per_atom": 46}, "notes_on_the_results": {"notes": ["By their coarse meshes of k-points, the list's energies can be several meV off.", "The polarisation is averaged over about 0.1 eV, and is negative since it favours the minority spin.", "The magnetic order is undecided, since no order with opposed spins was tried. The values are for parallel spins. The moment lies between the atoms.", "This is the lowest state found from two collinear starts. The list's distances and energies, per magnetic atom, are from rougher runs with fewer k-points, on the structure relaxed from parallel spins. With the two compared states relaxed and with the full k-points, the best other state lies 41 meV per magnetic atom higher. Most of the moment lies outside the spheres of the atoms that count as magnetic, so these energies aren't couplings between those atoms' spins. The atoms that count as magnetic here are 1/3 of the Rh."]}}